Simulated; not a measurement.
{"formula": "Be4B", "space_group": "P4/nmm", "property": "the elastic constants, and the bulk, shear and Young's moduli", "method": {"name": "small strains, starting from the crystal as relaxed in LAK", "program": "VASP 6.6.1", "run_in": "LAK", "as_run": ["VASP strained the relaxed crystal, in LAK."], "in_general": "The cell is strained slightly along each independent direction, its atoms are relaxed, and the elastic constants are read from the stresses, in the ground state's own method and magnetic order. The moduli are Hill's means for a dense polycrystal at 0 K. They say how a perfect crystal gives at first, and nothing of when it yields or breaks. Our DFT code, VASP or ABINIT gives the forces and stresses, and our own scripts fit the constants to them. Outside our DFT code they also relax the atoms, and they correct VASP's stress for its cutoff."}, "notes": ["VASP strained the relaxed crystal, in LAK."], "structure": {"origin_choice": 2, "cell": {"a": 3.349, "c": 7.003}, "sites": [["Be", "2a", 0.75, 0.25, 0], ["Be", "2c", 0.25, 0.25, 0.4807], ["Be", "4f", 0.75, 0.25, 0.3049], ["B", "2c", 0.25, 0.25, 0.169]], "relaxed_in": "LAK", "starting_structure": "a measured one from the Crystallography Open Database"}, "values": {"bulk_modulus_in_GPa": 143, "shear_modulus_in_GPa": 163, "Young's_modulus_in_GPa": 354}, "notes_on_the_results": {"notes": ["Elastic constants in GPa (atoms relaxed under strains of about 2%, x along a and y in the plane of a and b): C₁₁ = 394, C₁₂ = −18.9, C₁₃ = 51.0, C₃₃ = 330, C₄₄ = 187, C₆₆ = 117.", "A polycrystal, by Hill's mean: bulk modulus 143 GPa, shear modulus 163 GPa, Young's modulus 354 GPa, Poisson's ratio 0.09."]}, "run_times": {"this_calculation": ["The learned potential PET-OMat, finite-difference Hessian to precondition DFT's relaxation, 4 runs (10 atoms): 13 to 14 s each on 4 vCPUs (AMD EPYC), summing to 53 s.", "VASP, LAK relaxation in a fixed cell for the elastic constants, 4 runs (10 atoms, 2,312 k-points, 3 steps): 2.9 to 4.6 min each on 16 vCPUs (AMD EPYC), summing to 15 min.", "Together these used 3.9 vCPU-hours."]}}